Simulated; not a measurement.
{"film": "amorphous Ga–Zn oxide (Ga:Zn = 5:1)", "defect": "an oxygen vacancy", "method": "Plane-wave PAW DFT in VASP 6.6.1, with the potentials In_d, Ga_d_GW, Zn, O and H, at 450 eV, in a periodic amorphous cell of about 72 metal atoms, made self-consistent at the one k-point (¼, ¼, ¼). Each run begins with a rough one in PBEsol, which in a charged cell gives a BRMIX warning, as it starts from neutral atoms. Every run is a single point at a structure that r²SCAN relaxed in our DFT code, in a cell that a learned potential had quenched. A defect's structure is a minimum from a search about one site. It needn't be the lowest there, nor its charge the stable one. The cell has one defect for about 100 O, and a uniform background cancels any charge. Its O are matched to the perfect film's by the least movement, which also names any vacant site, and a distance from the defect is from the nearest of that site and its H. r²SCAN and LAK are meta-GGAs, and HSE06 is a screened hybrid. A shift is a core electron's binding energy, as XPS sees it, less its element's mean in the perfect cell. An initial-state shift has no hole, and is that of the depth of r²SCAN's 1s level, for the metals too. A shift with the hole comes from the cost in total energy of taking an electron from one atom's O 1s, In 3d, Ga 2p or Zn 2p shell and out of the cell, while the valence electrons relax, without spin, and the atoms and the other core electrons are held. That cost less the 1s level's depth is set against its mean over eight O, or two atoms of that metal, drawn at random from the perfect cell, and the difference is added to the initial-state shift. A defect's cell is aligned with the perfect one on the levels of the half of the atoms that lie furthest from the defect. The atoms described are any hydroxyl's O, the nearest metal to any H on metal and, where electrons are trapped, the nearby metal or pair of metals whose spheres gain most s electrons in r²SCAN. Beside an H, those must also match the metals that hold the electrons in our DFT code. If that leaves no O or no metal, the most changed one is added, which is that within 4 Å whose 1s level the defect moves most, up or down. In, Ga and Zn count as bonded to O within 2.65, 2.35 and 2.5 Å, and to H within 2.45, 2.2 and 2.25, and H to O within 1.3.", "film's_making": "The film is modelled by 8 cubic, periodic and stoichiometric cells of 174 atoms, with no surface and no hydrogen of their own. A learned potential cooled each from a melt, at 10 K/ps from 1,900 to 700 K, at no pressure. r²SCAN relaxed the cells to zero pressure, though a cube keeps a shear stress of about 1 GPa, and aged them: it put a vacancy (neutral, and +2) or a proton at each O, or a hydride beside each metal atom, relaxed, undid that and relaxed again, and kept any form that was over 0.04 eV lower with no O–O or metal–metal bond. A wider search can still find lower ones. A sputtered or ALD film isn't made so, and its structure may differ.", "known_errors": "An initial-state shift can have the wrong sign beside a defect: in our first 450 or so defects, r²SCAN's hole added 0.4 to 1.0 eV at a hydroxyl, and took 0.3 to 1.0 eV from a metal with trapped electrons, 0.2 ± 0.1 from a hydride's metal and 0.1 ± 0.2 from an O beside a vacancy. Beside a charged defect that was alone, with no free carriers, the shifts would be roughly 0.2 eV higher for each positive charge and lower for each negative one, which can be 100% of them, and that isn't added. The few drawn atoms leave the zero of the shifts with a hole unsure by about 0.04 eV, or 8% of a shift of 0.5 eV. In five defects' cells, a cutoff of 600 eV or four k-points moved r²SCAN's shifts by at most 0.01 eV, or 2% of their mean size. Between gases, such shifts were within about 5% of those of PySCF with all electrons, though each metal had only two or three gases. No larger cell was tried, and no second code has repeated a film.", "lab_check": "Against hydroxyls' measured O 1s shifts in eight crystalline hydroxides and oxyhydroxides, r²SCAN's were 14% (0.16 eV) off on average, mostly too small, which passes our bar of 25%. LAK's and HSE06's were 12% off. In amorphous InGaZnO₄, ZnGa₂O₄ and ZnAl₂O₄, seven separations of O 1s from a metal's line, less the same in that metal's own oxide, were 92% (0.23 eV) off in r²SCAN, which misses that bar, though the sources themselves scatter by 0.1 to 0.3 eV. The shifts of metal–metal bonds in GaSe and InSe had the right sign and were 33% too small, but are too few for a test. No shift at a vacancy or a hydride was checked.", "series": "XPS shifts: oxygen vacancies in amorphous Ga–Zn oxide (Ga:Zn = 5:1)", "cell": {"name": "cell 4, site 169", "atoms_with_no_defect": "Ga60 Zn12 O102", "side_Å": 12.78, "film's_density_g/cm³": 5.2}, "charge": "0", "metals_about_the_vacant_site_in_the_perfect_film": "Ga3", "atoms_within_4_Å_of_the_defect_or_described_below,_by_their_numbers_in_this_cell,_xyz_in_Å": "the vacant site: 0.00 0.00 0.00; Ga 46: 1.10 0.99 0.13; Ga 53: -1.29 0.86 0.22; O 132: -2.20 -0.78 0.52; O 120: 2.54 -0.01 -0.43; O 115: 1.36 1.00 2.07; Ga 37: -1.19 -2.35 0.84; O 78: -1.37 1.54 2.05; O 98: -0.47 -1.41 2.50; Ga 59: -0.21 0.37 3.04; O 127: 1.61 2.50 -0.91; O 129: -2.57 1.78 -0.73; O 172: -1.23 -3.00 -1.07; Ga 11: 2.94 0.64 -2.08; O 163: 0.21 -3.57 0.83; O 103: 1.56 1.11 -3.24; Zn 63: -3.66 0.10 -1.18; Ga 6: 2.61 -0.24 2.85; O 107: -2.82 -0.95 -2.60; O 87: 3.13 -1.59 1.85", "about_this_form": ["The perfect film here is a lower form of the cell, to which the search for this defect led, though the drawn atoms are the first form's."], "atoms": [{"line": "O 1s of atom 115", "is": "the most changed O within 4 Å", "neighbours_(and_how_many_O_each_metal_has)": "Ga at 1.93 Å (4 O), Ga at 1.95 Å (5 O), Ga at 1.95 Å (3 O), Zn at 2.37 Å (6 O)", "from_the_defect_Å": 2.67, "in_the_perfect_film": "Ga at 1.83 Å (4 O), Ga at 1.84 Å (5 O), Zn at 2.03 Å (5 O)", "moved_from_there_Å": 0.34, "initial-state_shift_in_r²SCAN_eV": 0.41, "of_which_the_change_from_the_perfect_film_eV": 0.5, "shift_with_the_hole_eV": {"r²SCAN": 0.19, "LAK": 0.18, "HSE06": 0.2}}, {"line": "Ga 2p of atom 53", "is": "a metal with a share of the trapped electrons", "neighbours": "O at 1.84, 1.90 and 1.96 Å; nearest metal Ga at 2.39 Å", "from_the_defect_Å": 1.56, "in_the_perfect_film": "O at 1.80, 1.86, 1.86 and 1.87 Å; nearest metal Zn at 2.78 Å", "moved_from_there_Å": 0.39, "s_electrons_gained_in_r²SCAN": 0.1, "initial-state_shift_in_r²SCAN_eV": 0.19, "of_which_the_change_from_the_perfect_film_eV": -0.05, "shift_with_the_hole_eV": {"r²SCAN": -0.16, "LAK": -0.2, "HSE06": -0.19}}, {"line": "Ga 2p of atom 46", "is": "a metal with a share of the trapped electrons", "neighbours": "O at 1.85, 1.90 and 1.95 Å; nearest metal Ga at 2.39 Å", "from_the_defect_Å": 1.49, "in_the_perfect_film": "O at 1.81, 1.83, 1.86 and 1.87 Å; nearest metal Ga at 2.96 Å", "moved_from_there_Å": 0.47, "s_electrons_gained_in_r²SCAN": 0.1, "initial-state_shift_in_r²SCAN_eV": 0.14, "of_which_the_change_from_the_perfect_film_eV": 0.36, "shift_with_the_hole_eV": {"r²SCAN": -0.21, "LAK": -0.25, "HSE06": -0.24}}], "other_atoms_within_4_Å": {"columns": "the atom (and its neighbours), its distance from the defect in Å, its initial-state shift in r²SCAN, and the change in that from the perfect film, in eV", "rows": ["O 132 (Ga3Zn) 2.39 0.17 0.24", "O 120 (Ga3) 2.58 -0.11 0.06", "Ga 37 (5 O) 2.77 0.54 0.22", "O 78 (Ga4) 2.90 0.62 -0.22", "O 98 (Ga3) 2.91 0.01 0.20", "Ga 59 (5 O) 3.07 0.42 0.20", "O 127 (Ga2Zn) 3.10 -0.09 0.00", "O 129 (Ga2Zn) 3.21 0.11 -0.13", "O 172 (Ga3) 3.41 0.11 0.08", "Ga 11 (4 O) 3.66 -0.21 -0.03", "O 163 (Ga3) 3.67 -0.21 -0.09", "O 103 (Ga2Zn) 3.76 -0.20 -0.10", "Zn 63 (5 O) 3.84 -0.23 -0.11", "Ga 6 (4 O) 3.87 0.33 0.16", "O 107 (GaZn2) 3.95 -0.27 0.01", "O 87 (Ga2) 3.97 -0.41 0.30"]}, "initial-state_shifts_in_r²SCAN_of_the_cell's_101_O": {"mean_change_from_the_perfect_film_of_the_12_within_4_Å_eV": 0.07, "greatest_eV": {"here": 1.05, "at_the_same_sites_in_the_perfect_film": 0.84}, "number_over_+0.8_eV": {"here": 1, "at_the_same_sites_in_the_perfect_film": 1}}, "mean_seconds_for_one_hole_on_16_vCPUs,_with_the_last_two_starting_from_r²SCAN's_orbitals": {"the start in PBEsol": 344, "r²SCAN": 426, "LAK": 395, "HSE06": 3028}, "run_times": ["r²SCAN ground state, with core levels and field gradients, in VASP, 2 runs (173 to 174 atoms): 418 to 628 s each on 16 vCPUs (AMD EPYC, Intel Xeon).", "single points with a core hole in r²SCAN, then LAK, then HSE06, in VASP, 3 runs (173 atoms): 3,960 to 4,389 s each on 16 vCPUs (AMD EPYC, Intel Xeon).", "LAK ground state, with core levels and field gradients, in VASP (173 atoms): 653 s on 16 vCPUs (Intel Xeon).", "HSE06 ground state, with core levels and field gradients, in VASP (173 atoms): 4,488 s on 16 vCPUs (AMD EPYC)."]}